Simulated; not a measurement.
{"formula": "LaRuZn3", "space_group": "P2_1/m", "property": "relaxed structure and formation energy", "method": {"name": "r²SCAN", "program": "dft", "known_error": "On alloys and other crystals with few anions or none in our tests, it missed measured formation enthalpies by 0.05 eV per atom and volumes by 1.5% on average. Its competing phases and elements may have used any of our builds. Put on one zero, their energies agreed within 0.13 meV per atom in nine of ten, but about one magnetic run in fifty ended in another state."}, "notes": ["A learned potential took the relaxation's first steps, and DFT finished it. No distortion of lower symmetry was looked for, except any that an order of spins or orbitals brings, so the crystal may be unstable against one.", "The hull is built from a list of measured and predicted phases of these elements, in the same method. Most of those were relaxed by a learned potential and then loosely by DFT, which in a few left the potential's cell as it was.", "In our tests the cohesive energies of 22 transition metals missed by 0.4 eV per atom on average, and a compound carries its elements' errors in proportion.", "The states at the Fermi level are averaged over about 0.1 eV.", "A label such as Zn1 counts that element's sites, in the structure's order.", "The formation energy is relative to double hcp La, hcp Ru and hcp Zn.", "Our list of phases has no other structure of this formula, so none was compared."], "values": {"formation_energy_eV_per_atom": -0.253, "energy_above_hull_meV_per_atom": 85, "cohesive_energy_eV_per_atom": 3.18, "band_gap_eV": 0.0, "states_at_fermi_level_per_eV_per_atom": 0.46, "unenhanced_sommerfeld_coefficient_mJ_per_K2_per_mol_of_atoms": 1.08, "density_g_per_cm3": 8.08, "volume_Å3_per_atom": 17.93, "magnetic_order": "none", "dimensions_of_bonding": 3, "is_polar": false, "nearest_neighbours_Å": {"Zn–Zn": 2.49, "Ru–Zn": 2.53, "La–Ru": 2.76}, "neighbours": {"La": "3 Ru (2 at 2.76 and 1 at 3.25 Å), 10 Zn at 3.06 to 3.26 Å and 2 La at 3.89 Å [1 more Ru at 3.66 Å]", "Ru": "7 Zn at 2.53 to 3.17 Å and 3 La (2 at 2.76 and 1 at 3.25 Å)", "Zn1": "1 Ru at 2.53 Å, 6 Zn (2 at 2.60, 2 at 2.72 and 2 at 2.89 Å) and 4 La (1 at 3.06, 1 at 3.19 and 2 at 3.20 Å)", "Zn2": "5 Zn at 2.49 to 2.80 Å, 3 Ru (1 at 2.61, 1 at 2.84 and 1 at 3.17 Å) and 3 La (1 at 3.11, 1 at 3.23 and 1 at 3.26 Å)"}, "shortest_distances_of_other_pairs_Å": {"Ru–Ru": 3.58}, "lowest_mixture_of_other_formulas": [{"formula": "LaRuZn2", "space_group": "Pnma", "share_of_atoms": 0.6, "formation_energy_eV_per_atom": -0.367, "structure_is_by_analogy": true}, {"formula": "La2Ru3Zn14", "space_group": "R-3m", "share_of_atoms": 0.317, "formation_energy_eV_per_atom": -0.276, "structure_is_from": "our own calculations"}, {"formula": "LaZn4", "space_group": "Cmcm", "share_of_atoms": 0.083, "formation_energy_eV_per_atom": -0.372, "structure_is_from": "the Materials Project"}], "energy_above_that_mixture_meV_per_atom": 85}, "structure": {"cell": {"a": 5.471, "b": 5.227, "c": 6.287, "beta": 94.18}, "sites": [["La", "2e", 0.136, 0.25, 0.2054], ["Ru", "2e", 0.8724, 0.25, 0.6526], ["Zn", "2e", 0.6022, 0.25, 0.9631], ["Zn", "4f", 0.3397, 0.0122, 0.6632]], "relaxed_in": "r²SCAN", "before_relaxation": {"source": "a calculated one from the Alexandria database", "space_group": "P2_1/m", "cell": {"a": 5.552, "b": 5.313, "c": 6.251, "beta": 93.21}, "sites": [["La", "2e", 0.136, 0.25, 0.2006], ["Ru", "2e", 0.8881, 0.25, 0.6491], ["Zn", "2e", 0.6075, 0.25, 0.9612], ["Zn", "4f", 0.3389, 0.0113, 0.6616]]}}, "notes_on_the_results": {"notes": ["No lower state came from starting with parallel or opposed spins."]}, "run_times": {"relaxation_and_ground_state": ["The learned potential PET-MAD, first guess at the structure, which DFT may not use (10 atoms): 10 s on 4 vCPUs (AMD EPYC).", "r²SCAN single point, 4 runs (10 atoms): from 11 s (200 k-points, light settings) to 15 s (54 k-points, spin-polarised) on 4 vCPUs (AMD EPYC), summing to 49 s.", "r²SCAN single point, 9 runs: from 10 s (10 atoms, 504 k-points) to 21 s (20 atoms, 100 k-points, spin-polarised, light settings) on 16 vCPUs (AMD EPYC), summing to 2.1 min.", "r²SCAN relaxation (10 atoms, 210 k-points, 8 steps): 20 s on 16 vCPUs (AMD EPYC).", "r²SCAN single point with band energies (10 atoms, 252 k-points, bands at 353 k-points): 17 s on 16 vCPUs (AMD EPYC).", "Together these used 47 vCPU-minutes."]}}